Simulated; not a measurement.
{"formula": "La2AgC2", "space_group": "C2/c", "property": "electric field gradients and quadrupole couplings", "method": {"name": "r²SCAN", "program": "dft", "known_error": "In our tests on 74 crystals, 83 quadrupole couplings of various elements lay typically 10% from the measured ones, and within 25% four times in five, though small ones can be far off."}, "notes": ["The gradients are for atoms at rest. Vzz is the tensor's principal value of largest size. A coupling is the size of eQVzz/h, for the isotope's tabulated quadrupole moment Q (Stone, IAEA, INDC(NDS)-0833, 2021)."], "caution": "Some of these results are doubtful; see the notes after them.", "structure": {"cell": {"a": 15.128, "b": 4.261, "c": 7.088, "beta": 103.71}, "sites": [["La", "8f", 0.1493, 0.1708, 0.1321], ["Ag", "4e", 0, 0.6201, 0.25], ["C", "8f", 0.2263, 0.3692, 0.5245]], "relaxed_in": "r²SCAN", "starting_structure": "a calculated one from the Alexandria database"}, "values": {"sites": {"La": {"Vzz_1e21_V_per_m2": 7.3, "asymmetry": 0.64, "Vzz_axis": "at 79° to its shortest bond (to C)", "isotope": "139La", "quadrupole_coupling_size_MHz": 36.4, "highest_NQR_line_MHz": 7.46}, "Ag": {"Vzz_1e21_V_per_m2": 5.95, "asymmetry": 0.5}, "C": {"Vzz_1e21_V_per_m2": -4.41, "asymmetry": 0.03}}}, "ground_state": {"method": "r²SCAN", "program": "dft", "energy_above_hull_meV_per_atom": 6, "magnetic_order": "none"}, "notes_on_the_results": {"notes": ["At Ag and C, a coarser mesh of k-points may change the gradient by up to a quarter, or by 0.04 × 10²¹ V/m² where it is small."]}, "run_times": {"this_property": ["r²SCAN single point with electric field gradients, 2 runs (10 atoms): 18 s (960 k-points) and 37 s (1,920 k-points) on 16 vCPUs (AMD EPYC)."]}}